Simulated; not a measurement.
{"formula": "Ho2Te5O13", "space_group": "P-1", "property": "band gap", "method": {"name": "HSE06, without phonons or spin–orbit coupling, but for the values that name the coupling", "program": "our DFT code", "known_error": "In our tests on crystals other than halides to which it gave 4 to 6 eV, HSE06 missed 14 measured band gaps by 0.4 eV on average, nearly always too narrow, and 28 edges of absorption by as much, either way."}, "notes": ["HSE06's band edges were sought on its k-mesh, at points where the ground state's bands lie at or near their edges, and where its own levels pointed to a narrower gap. So a place that symmetry doesn't fix is usually taken from those bands, and is only rough.", "Real 4f levels can lie within the gap, and absorb light below it.", "Coordinates of k are in the reciprocal axes of the conventional cell.", "The remaining notes are on the crystal's structure and ground state.", "Ho is calculated as trivalent, with its 4f electrons held in the core, so their moment and levels are left out. Its PAW file is pslibrary's, regenerated with an added f projector that was set by agreement with VASP.", "The ground state's values with spin–orbit coupling are our DFT code's without it, plus the changes that VASP finds in r²SCAN, since our DFT code can't add it with our PAW files that hold 4f electrons in the core."], "values": {"band_gap_eV": 4.17, "gap_type": "indirect", "valence_top_at": "zone-boundary point k = (0.5, 0, 0)", "conduction_bottom_at": "zone-boundary point k = (0, 0.5, 0.5)", "least_direct_gap_eV": 4.27, "least_direct_gap_at": "near k = (0.48, 0.08, −0.06)", "band_gap_with_spin_orbit_eV": 4.13, "least_direct_gap_with_spin_orbit_eV": 4.23}, "structure": {"cell": {"a": 6.902, "b": 8.561, "c": 10.459, "alpha": 88.79, "beta": 86.68, "gamma": 74.96}, "sites": [["Ho", "2i", 0.0028, 0.2648, 0.2634], ["Ho", "2i", 0.4477, 0.4714, 0.3203], ["Te", "2i", 0.1248, 0.3468, 0.6065], ["Te", "2i", 0.1565, 0.8056, 0.1355], ["Te", "2i", 0.2737, 0.395, 0.9813], ["Te", "2i", 0.2916, 0.8808, 0.4706], ["Te", "2i", 0.4332, 0.9043, 0.8036], ["O", "2i", 0.0452, 0.35, 0.0637], ["O", "2i", 0.0599, 0.8196, 0.533], ["O", "2i", 0.0616, 0.0177, 0.1924], ["O", "2i", 0.0629, 0.2682, 0.7804], ["O", "2i", 0.1229, 0.4903, 0.394], ["O", "2i", 0.2359, 0.4959, 0.6844], ["O", "2i", 0.3113, 0.7342, 0.7907], ["O", "2i", 0.3317, 0.7411, 0.269], ["O", "2i", 0.3324, 0.2241, 0.2779], ["O", "2i", 0.3359, 0.5138, 0.1151], ["O", "2i", 0.3422, 0.9841, 0.6246], ["O", "2i", 0.4602, 0.1925, 0.0173], ["O", "2i", 0.4656, 0.6726, 0.4969]], "relaxed_in": "r²SCAN+rVV10", "starting_structure": "a measured one from the Crystallography Open Database"}, "ground_state": {"method": "r²SCAN+rVV10", "program": "our DFT code", "energy_above_hull_meV_per_atom": 6, "band_gap_eV": 3.36, "band_gap_with_spin_orbit_eV": 3.33, "magnetic_order_without_4f_moments": "none"}, "notes_on_the_results": {"notes": ["The gap with spin–orbit coupling is HSE06's, less the 0.04 eV that the coupling takes from the gap in VASP's r²SCAN on this structure. That is only an estimate. The least direct gap with it is estimated in the same way. The coupling can't be added in our DFT code, since our PAW files with 4f electrons in the core are only scalar-relativistic."]}, "run_times": {"this_property": ["Our DFT code, HSE06 single point with band energies (40 atoms, 12 k-points, bands at 9 k-points): 13 min on 16 vCPUs (AMD EPYC)."]}}